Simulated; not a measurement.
{"formula": "YCo2Ge2", "space_group": "I4/mmm", "property": "surface energy and work function", "of": {"face": "(1 0 1)", "termination": "half a plane of Y, with Co at 0.93 Å beneath it as cut"}, "method": {"name": "r²SCAN on a slab", "program": "dft", "known_error": "In our r²SCAN tests on four faces of Fe and Ni, work functions were 0.25 to 1.0 eV too low, and Fe's mean surface energy matched measurement; other magnets' are untested."}, "notes": ["Those differ slightly, which adds to the error of any difference between the runs, and can by itself fail a check.", "The slab was started in the crystal's magnetic order, and no other was tried at the face.", "The surface stress is rough: in our test on one face of a metal, it went from 0.8 to 1.9 N/m with the mesh and the thickness.", "The moments are sizes, for each element's outermost atoms, however deep those lie. Each is within a sphere whose radius is about 0.4 of its atom's shortest bond, so a change in that bond at the face changes the value by that alone.", "The cut leaves half of one plane on each side, and a face that ends in a whole plane can have very different values.", "The slab is bare and stoichiometric. A learned potential (PET-OMat) chose its cut and starting positions, from which r²SCAN relaxed it. A reconstruction may have been missed, and no other thickness was tried.", "The remaining notes are on the crystal's structure and ground state.", "r²SCAN can give a metal moments that are too large, or that the real one lacks, and can choose the wrong order."], "caution": "The crystal's structure or ground state is in some doubt; see the notes after the results.", "structure": {"cell": {"a": 4.003, "c": 9.853}, "sites": [["Y", "2a", 0, 0, 0], ["Co", "4d", 0, 0.5, 0.25], ["Ge", "4e", 0, 0, 0.3694]], "relaxed_in": "r²SCAN", "starting_structure": "a calculated one from the Materials Project", "slab": {"atoms": 60, "thickness_A": 11.1, "surface_cell": {"a": 8.01, "b": 11.39, "gamma": 69.0}}}, "values": {"surface_energy_J_per_m2": 1.81, "work_function_eV": 3.47, "tensile_surface_stress_averaged_over_directions_N_per_m": 0.0, "outer_atoms_move_out_from_slab_middle_A": {"Y": -0.33}, "moment_within_spheres_of_topmost_atoms_μB": {"Co": {"least": 1.03, "greatest": 1.59}}, "their_moment_within_spheres_in_the_crystal_μB": {"Co": 0.92}}, "ground_state": {"method": "r²SCAN", "program": "dft", "energy_above_hull_meV_per_atom": 0, "magnetic_order": "antiferromagnetic"}, "notes_on_the_results": {"notes": ["The cut breaks 18.8 Y–Co (3.17 Å), 18.8 Y–Ge (3.08 to 3.14 Å), 9.4 Co–Co (2.80 to 2.86 Å) and 9.4 Co–Ge (2.32 Å) bonds per nm², for the two new faces together.", "Another cut of this face gives 1.85 J/m², as the mean of its two sides.", "The remaining notes are on the crystal's structure and ground state.", "In its magnetic order, a distortion strains the crystal by up to 1.1%, which is averaged out in the structure that is given."]}, "run_times": {"this_property": ["The learned potential PET-OMat, first guess at the structure, which DFT may not use (10 atoms): 11 s on 4 vCPUs (AMD EPYC).", "The learned potential PET-OMat, screening and relaxations of candidate slabs, 3 runs (at most 96 atoms): from 39 s (1 face) to 2.7 min (12 faces) on 16 vCPUs, summing to 4.2 min.", "r²SCAN relaxation in a fixed cell, 4 runs (spin-polarised, cell with vacuum): from 1.8 min (30 atoms, 49 k-points, 4 steps) to 10 min (30 atoms, 35 k-points, 7 steps) on 16 vCPUs, summing to 23 min.", "r²SCAN single point (30 atoms, 100 k-points, spin-polarised, cell with vacuum): 15 min on 16 vCPUs (AMD EPYC).", "r²SCAN single point (60 atoms, 35 k-points, spin-polarised, cell with vacuum): 15 min on 32 vCPUs (AMD EPYC).", "r²SCAN single point, 2 runs (10 atoms, spin-polarised): 3.5 min (1,400 k-points) and 7.0 min (1,274 k-points) on 4 vCPUs (Intel Xeon).", "r²SCAN single point, 5 runs (spin-polarised): from 74 s (20 atoms, 700 k-points) to 4.3 min (60 atoms, 50 k-points, cell with vacuum) on 16 vCPUs (AMD EPYC), summing to 12 min.", "r²SCAN single point (30 atoms, 70 k-points, spin-polarised, cell with vacuum): 10 s on one H100 GPU.", "r²SCAN relaxation in a fixed cell (60 atoms, 20 k-points, spin-polarised, cell with vacuum, 6 steps): 1.7 h on 16 vCPUs (AMD EPYC).", "Together these used 51 vCPU-hours and 10 s of an H100.", "These runs were for 5 cuts of its faces together."]}}